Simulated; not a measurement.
{"material": "amorphous Ta₀.₆Ga₀.₄O₂.₁ on 4H-SiC", "family": "amorphous insulators on GaN and silicon carbide", "design": {"channel": "4H-SiC", "host": "Ta", "guest": "Ga", "share": 0.4, "nitrogen": 0}, "what": "one cell of amorphous Ta₀.₆Ga₀.₄O₂.₁", "formula": "Ga14Ta20O71", "method": "Quenched from the melt with the learned potential PET-MAD, which also gave the vibrations, and relaxed with its cell in r²SCAN (our DFT code). The gap with vibrations is from one snapshot, so its difference from the gap at rest is noisy. A gap is at Γ. It passes over one filled level for every 20 anions, and up to as many empty ones that are spread over fewer than ten atoms. The optical permittivity is from r²SCAN in VASP.", "check_against_measurements": {"summary": "Barriers for holes were compared with 18 photoemission values from three groups, mostly of simple oxides on GaN. A change of insulator within one group's values was 0.63 eV off, against 1.03 eV for predicting no change, but among the metal oxides alone it was hardly better than predicting no change. Barriers for electrons failed the same check (1.6 eV off, no better than no change), and oxynitrides, the interface's own dipole and the other properties are unchecked.", "properties": {"barrier for holes": {"bar": "missed, with an error in a change of 0.63 eV, where 0.5 was allowed and predicting no change gives 1.03", "least_change_taken_as_resolved": "0.65 eV"}}, "failed": {"barrier for electrons": "an error in a change of 1.63 eV, against a bar of 0.50 and 1.60 for predicting no change"}}, "known_limit": "Against 12 measured cases on GaN and SiC, ten of this method's conduction edges were within about 0.8 eV, as often high as low. MgO's was about 3 eV too low, and that of an oxide of Al and Ti 1.5 eV too high. So a change in the barrier for electrons between insulators was no better than predicting none.", "caveats": ["By our own rule, a cell is partly crystallised if its cations' strongest Bragg peak is over half a perfect crystal's. Glassy ones have 0.15 to 0.4 of it, and some lie between.", "The hybrid's gaps of these glasses can miss those of real films by about 2 eV either way. Silica's is 9.9 eV against a measured 8.9 (Afanas'ev and Stesmans, 2000), and MgO's barriers on GaN are 2.3 eV for holes and 0.1 for electrons, against a measured 1.2 and 2.8 (Supardan and colleagues, 2019)."], "quench_ps": 14.1, "partly_crystallised": false, "density_g_cm3": 6.024, "optical_permittivity_zz": 3.527, "gap_ev": {"r2scan": 4.169, "hse06": 5.285, "dielectric_dependent_pbe0": 6.377, "dielectric_dependent_pbe0_with_vibrations": 5.85}, "cations": {"Ga": {"anions_around": 4.214, "median_bond_angstrom": 1.849}, "Ta": {"anions_around": 5.45, "median_bond_angstrom": 1.936}}, "largest_force_left_ev_angstrom": 0.03, "structure_from_learned_potential": {"lattice_angstrom": [[11.729, 0.0, 0.0], [0.0, 11.729, 0.0], [0.0, 0.0, 11.729]], "sites_fractional": [["O", 0.3005, 0.566, 0.0947], ["O", 0.2299, 0.2727, 0.9385], ["O", 0.744, 0.724, 0.2139], ["O", 0.1292, 0.7131, 0.0723], ["O", 0.2289, 0.0892, 0.8079], ["O", 0.8156, 0.5691, 0.7182], ["Ga", 0.4453, 0.1899, 0.5008], ["Ta", 0.598, 0.6736, 0.2917], ["Ta", 0.2206, 0.6189, 0.9678], ["Ga", 0.3712, 0.8913, 0.1352], ["Ga", 0.969, 0.4644, 0.9713], ["Ga", 0.0224, 0.0423, 0.249], ["Ta", 0.5973, 0.9557, 0.3942], ["O", 0.5131, 0.3262, 0.5272], ["O", 0.1409, 0.1185, 0.5488], ["O", 0.9782, 0.4113, 0.1199], ["Ta", 0.3488, 0.7231, 0.7429], ["O", 0.5377, 0.8176, 0.315], ["O", 0.5197, 0.582, 0.3996], ["Ta", 0.0523, 0.2176, 0.4444], ["O", 0.1182, 0.5121, 0.9284], ["O", 0.45, 0.3932, 0.0063], ["O", 0.1856, 0.7115, 0.3871], ["Ga", 0.4346, 0.4837, 0.1325], ["O", 0.5, 0.7357, 0.7048], ["O", 0.5396, 0.5919, 0.1667], ["O", 0.4081, 0.3797, 0.246], ["O", 0.6934, 0.0093, 0.0222], ["O", 0.2034, 0.5051, 0.2767], ["O", 0.2311, 0.7585, 0.8729], ["Ta", 0.2234, 0.9359, 0.8731], ["Ta", 0.8916, 0.3783, 0.2463], ["O", 0.7768, 0.2225, 0.7585], ["Ta", 0.3879, 0.2562, 0.9468], ["O", 0.4196, 0.319, 0.8032], ["O", 0.1268, 0.9237, 0.7172], ["O", 0.4309, 0.5289, 0.6655], ["O", 0.0767, 0.1809, 0.2855], ["Ga", 0.0502, 0.8562, 0.0736], ["O", 0.6079, 0.9341, 0.7955], ["O", 0.9802, 0.0391, 0.4098], ["O", 0.7085, 0.7027, 0.9182], ["O", 0.8008, 0.2463, 0.2445], ["Ta", 0.7729, 0.6297, 0.5719], ["O", 0.2485, 0.7, 0.627], ["O", 0.4149, 0.0078, 0.2326], ["O", 0.1395, 0.3049, 0.7071], ["Ga", 0.9807, 0.9494, 0.7745], ["O", 0.8915, 0.9995, 0.6342], ["O", 0.7161, 0.673, 0.4139], ["Ga", 0.1667, 0.7847, 0.5213], ["O", 0.8806, 0.0325, 0.1793], ["O", 0.7356, 0.7743, 0.6204], ["Ta", 0.5645, 0.9799, 0.9396], ["O", 0.3774, 0.1081, 0.6088], ["O", 0.6845, 0.9773, 0.2428], ["O", 0.4782, 0.1161, 0.9294], ["O", 0.284, 0.9518, 0.0162], ["O", 0.7903, 0.2039, 0.0221], ["O", 0.6558, 0.5205, 0.5677], ["Ga", 0.854, 0.7618, 0.9387], ["O", 0.4904, 0.8726, 0.029], ["O", 0.9294, 0.2265, 0.5459], ["O", 0.8112, 0.5142, 0.2709], ["O", 0.8029, 0.423, 0.9386], ["O", 0.3086, 0.7664, 0.2018], ["Ta", 0.1127, 0.2289, 0.8297], ["Ta", 0.8726, 0.6627, 0.3223], ["Ta", 0.7457, 0.558, 0.863], ["Ta", 0.2831, 0.3912, 0.3569], ["O", 0.9027, 0.6071, 0.9408], ["O", 0.3415, 0.8919, 0.756], ["Ga", 0.6023, 0.8475, 0.6673], ["Ta", 0.9041, 0.9267, 0.4884], ["O", 0.9758, 0.3608, 0.3736], ["Ga", 0.884, 0.1563, 0.6744], ["O", 0.6007, 0.5028, 0.8394], ["Ga", 0.4535, 0.4698, 0.8119], ["O", 0.2554, 0.9135, 0.519], ["O", 0.5876, 0.1809, 0.1774], ["O", 0.0711, 0.9273, 0.9333], ["Ga", 0.806, 0.8801, 0.2007], ["O", 0.3527, 0.2222, 0.3708], ["O", 0.7442, 0.9583, 0.4568], ["Ta", 0.7409, 0.1244, 0.1462], ["O", 0.907, 0.6181, 0.4772], ["O", 0.9867, 0.3155, 0.8985], ["O", 0.5445, 0.9085, 0.536], ["O", 0.8805, 0.8454, 0.8155], ["O", 0.8858, 0.8318, 0.3377], ["O", 0.357, 0.1997, 0.1092], ["Ta", 0.2411, 0.0256, 0.6266], ["O", 0.8954, 0.8262, 0.0766], ["O", 0.5376, 0.1065, 0.3996], ["O", 0.352, 0.5901, 0.8587], ["Ta", 0.187, 0.6656, 0.2399], ["Ta", 0.5004, 0.4835, 0.5319], ["Ga", 0.8289, 0.2742, 0.8908], ["O", 0.1028, 0.9236, 0.1996], ["O", 0.0145, 0.8219, 0.5327], ["O", 0.3435, 0.4779, 0.4662], ["O", 0.1728, 0.3229, 0.4533], ["O", 0.0148, 0.6524, 0.2519], ["O", 0.9942, 0.113, 0.789], ["Ta", 0.4379, 0.1643, 0.2359]]}, "structure_after_r2scan": {"lattice_angstrom": [[11.7, 0.399, 0.318], [0.399, 11.22, 0.162], [0.318, 0.162, 12.061]], "sites_fractional": [["O", 0.3345, 0.5563, 0.0715], ["O", 0.2447, 0.2668, 0.9251], ["O", 0.765, 0.7169, 0.2215], ["O", 0.1431, 0.7181, 0.0733], ["O", 0.228, 0.0897, 0.7949], ["O", 0.7897, 0.5897, 0.7297], ["Ga", 0.4472, 0.1814, 0.488], ["Ta", 0.6214, 0.6466, 0.2861], ["Ta", 0.2301, 0.6096, 0.9725], ["Ga", 0.3736, 0.8912, 0.1239], ["Ga", 0.9633, 0.4808, 0.9733], ["Ga", 0.0156, 0.0185, 0.2796], ["Ta", 0.5967, 0.937, 0.3854], ["O", 0.532, 0.3037, 0.5223], ["O", 0.1479, 0.1347, 0.5523], ["O", 0.9374, 0.4225, 0.1154], ["Ta", 0.352, 0.7035, 0.731], ["O", 0.5469, 0.7976, 0.3051], ["O", 0.5405, 0.5521, 0.393], ["Ta", 0.0605, 0.2203, 0.4387], ["O", 0.1189, 0.5085, 0.9554], ["O", 0.4795, 0.3664, 0.0047], ["O", 0.1583, 0.738, 0.3996], ["Ga", 0.461, 0.4689, 0.1213], ["O", 0.5066, 0.7271, 0.6956], ["O", 0.5668, 0.5695, 0.1649], ["O", 0.417, 0.372, 0.2405], ["O", 0.7044, 0.9905, 0.0216], ["O", 0.2321, 0.5425, 0.2747], ["O", 0.2384, 0.7521, 0.8671], ["Ta", 0.226, 0.9315, 0.8674], ["Ta", 0.8549, 0.376, 0.2393], ["O", 0.7797, 0.2654, 0.761], ["Ta", 0.4041, 0.2383, 0.9492], ["O", 0.4488, 0.3011, 0.8066], ["O", 0.1232, 0.9233, 0.7187], ["O", 0.4356, 0.5226, 0.6624], ["O", 0.1075, 0.1363, 0.3067], ["Ga", 0.0534, 0.8626, 0.0683], ["O", 0.6004, 0.9348, 0.7834], ["O", 0.962, 0.0326, 0.429], ["O", 0.6963, 0.7506, 0.929], ["O", 0.7607, 0.2515, 0.2287], ["Ta", 0.7639, 0.6322, 0.5741], ["O", 0.2459, 0.6911, 0.6276], ["O", 0.4054, 0.006, 0.22], ["O", 0.1537, 0.3337, 0.7116], ["Ga", 0.9806, 0.9726, 0.7781], ["O", 0.8768, 0.0258, 0.6434], ["O", 0.7088, 0.6889, 0.429], ["Ga", 0.1492, 0.7893, 0.5429], ["O", 0.8878, 0.0343, 0.1901], ["O", 0.7457, 0.7973, 0.6126], ["Ta", 0.5882, 0.9402, 0.9378], ["O", 0.3829, 0.0991, 0.5993], ["O", 0.6886, 0.9696, 0.2396], ["O", 0.4894, 0.0849, 0.9419], ["O", 0.283, 0.9452, 0.0059], ["O", 0.798, 0.1953, 0.0129], ["O", 0.6589, 0.5114, 0.5737], ["Ga", 0.85, 0.7883, 0.9441], ["O", 0.4949, 0.8469, 0.0271], ["O", 0.9375, 0.2523, 0.5433], ["O", 0.7791, 0.5158, 0.3013], ["O", 0.7845, 0.4439, 0.9462], ["O", 0.3104, 0.7735, 0.2072], ["Ta", 0.1225, 0.2458, 0.8265], ["Ta", 0.8779, 0.6574, 0.3399], ["Ta", 0.7282, 0.5879, 0.8747], ["Ta", 0.2907, 0.4067, 0.3538], ["O", 0.8928, 0.6261, 0.9303], ["O", 0.3368, 0.8858, 0.7392], ["Ga", 0.5919, 0.8547, 0.6577], ["Ta", 0.8775, 0.9281, 0.5196], ["O", 0.9558, 0.3222, 0.3381], ["Ga", 0.8865, 0.191, 0.6729], ["O", 0.5857, 0.5353, 0.854], ["Ga", 0.4681, 0.4576, 0.8061], ["O", 0.2459, 0.9112, 0.5207], ["O", 0.5778, 0.1697, 0.1578], ["O", 0.0713, 0.942, 0.934], ["Ga", 0.8214, 0.8743, 0.21], ["O", 0.3475, 0.2258, 0.3728], ["O", 0.7313, 0.9673, 0.4549], ["Ta", 0.7378, 0.1151, 0.1346], ["O", 0.902, 0.5952, 0.4899], ["O", 0.9853, 0.3334, 0.8983], ["O", 0.5325, 0.8978, 0.5246], ["O", 0.8701, 0.8852, 0.8286], ["O", 0.8882, 0.8259, 0.3519], ["O", 0.3461, 0.2073, 0.1078], ["Ta", 0.246, 0.0245, 0.6262], ["O", 0.9025, 0.8287, 0.0778], ["O", 0.5287, 0.0941, 0.3767], ["O", 0.3452, 0.5689, 0.8457], ["Ta", 0.1745, 0.707, 0.2538], ["Ta", 0.5119, 0.4675, 0.5299], ["Ga", 0.8293, 0.2922, 0.894], ["O", 0.0872, 0.8847, 0.2133], ["O", 0.9925, 0.8135, 0.5612], ["O", 0.3534, 0.4664, 0.4713], ["O", 0.1536, 0.3515, 0.4216], ["O", 0.0129, 0.6352, 0.2574], ["O", 0.9992, 0.1394, 0.7789], ["Ta", 0.4298, 0.167, 0.2288]]}, "run_times": ["r²SCAN and HSE06 on the channel's crystal in our DFT code (8 atoms): 8 s on 16 vCPUs (Intel Xeon).", "melt, quench and vibrations of the glass with PET-MAD, 6 runs (105 atoms): 2,636 to 2,889 s each on 4 vCPUs (AMD EPYC).", "r²SCAN relaxation of the glass in our DFT code, 6 runs (105 atoms): 192 to 932 s each on 16 vCPUs (AMD EPYC, Intel Xeon).", "levels of the glass in our DFT code, once with HSE06 and twice with dielectric-dependent PBE0, 6 runs (105 atoms): 303 to 545 s each on 16 vCPUs (AMD EPYC, Intel Xeon).", "melt and quench of the insulator on the channel with PET-MAD, 10 runs (273 atoms): 771 to 1,525 s each on 16 vCPUs (AMD EPYC, Intel Xeon).", "r²SCAN relaxation of the stack in our DFT code, 10 runs (369 atoms): 169 to 576 s each on 16 vCPUs (AMD EPYC, Intel Xeon)."]}